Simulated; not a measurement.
{"formula": "FeMoO4", "space_group": "C2/m", "property": "relaxed structure and formation energy", "method": {"name": "r²SCAN+U (U = 2.5 eV on Fe and 2.7 eV on Mo)", "program": "dft", "known_error": "On oxides and halides with a U in our tests, it missed measured formation enthalpies by 0.03 eV per atom and volumes by 1% on average. Its competing phases and elements may have used any of our builds. Put on one zero, their energies agreed within 0.13 meV per atom in nine of ten, but about one magnetic run in fifty ended in another state."}, "notes": ["The hull is built from a list of measured and predicted phases of these elements, in the same method. Most of those were relaxed by a learned potential and then loosely by DFT, which in a few left the potential's cell as it was.", "The energies of the metals with a U, and of O₂, F₂ and Cl₂, each have a shift that is fitted to measured formation enthalpies.", "A label such as Fe1 counts that element's sites, in the structure's order.", "The formation energy is relative to Fe's fitted energy, Mo's fitted energy and O₂'s fitted energy.", "Its gap is called direct or indirect in the zone of the magnetic cell, which is twice as large as the crystal's primitive cell and folds its bands.", "In our tests on oxides, the gap in r²SCAN with a U missed measured ones by 0.5 eV on average, and was about as often too wide as too narrow.", "r²SCAN+U can choose the wrong magnetic order, or give one to a crystal that really has none."], "caution": "Some of these results are doubtful; see the notes after them.", "structure": {"cell": {"a": 10.35, "b": 9.374, "c": 7.111, "beta": 106.38}, "sites": [["Fe", "4g", 0, 0.1822, 0], ["Fe", "4i", 0.2042, 0, 0.3569], ["Mo", "4h", 0, 0.2483, 0.5], ["Mo", "4i", 0.2669, 0, 0.8995], ["O", "4i", 0.1406, 0, 0.0371], ["O", "4i", 0.1934, 0, 0.6436], ["O", "8j", 0.0428, 0.153, 0.3041], ["O", "8j", 0.1365, 0.3461, 0.0367], ["O", "8j", 0.139, 0.3549, 0.6068]], "relaxed_in": "r²SCAN+U (U = 2.5 eV on Fe and 2.7 eV on Mo)", "before_relaxation": {"source": "a calculated one from the Materials Project", "space_group": "C2/m", "cell": {"a": 10.218, "b": 9.264, "c": 7.076, "beta": 107.7}, "sites": [["Fe", "4g", 0, 0.1848, 0], ["Fe", "4i", 0.2035, 0, 0.3559], ["Mo", "4h", 0, 0.2469, 0.5], ["Mo", "4i", 0.2643, 0, 0.8967], ["O", "4i", 0.141, 0, 0.0422], ["O", "4i", 0.1905, 0, 0.6342], ["O", "8j", 0.0399, 0.1538, 0.2977], ["O", "8j", 0.1367, 0.3442, 0.0361], ["O", "8j", 0.1436, 0.3549, 0.6061]]}}, "values": {"formation_energy_eV_per_atom": -1.842, "energy_above_hull_meV_per_atom": 19, "band_gap_eV": 1.8, "gap_is_direct": true, "least_direct_gap_eV": 1.8, "density_g_per_cm3": 4.33, "volume_Å3_per_atom": 13.79, "magnetic_order": "antiferromagnetic", "kind_of_order_is_decided_in_this_method": true, "net_moment_μB_per_formula_unit": 0.0, "dimensions_of_bonding": 3, "is_polar": false, "nearest_neighbours_Å": {"Mo–O": 1.74, "Fe–O": 2.05}, "neighbours": {"Fe1 and Fe2": "6 O at 2.05 to 2.21 Å [FeO₆ octahedron, angles 79 to 100°]", "Mo1 and Mo2": "4 O at 1.74 to 1.84 Å [MoO₄ tetrahedron, angles 105 to 121°]", "O1": "1 Mo at 1.84 Å and 3 Fe (1 at 2.18 and 2 at 2.21 Å)", "O2, O4 and O5": "1 Mo at 1.74 to 1.76 Å and 1 Fe at 2.05 to 2.08 Å (Mo–O–Fe 153 to 168°)", "O3": "1 Mo at 1.81 Å and 2 Fe at 2.10 and 2.15 Å"}, "shortest_distances_of_other_pairs_Å": {"Fe–Fe": 3.29, "Fe–Mo": 3.48}, "lowest_mixture_of_other_formulas": [{"formula": "Fe2Mo3O12", "space_group": "Pbcn", "share_of_atoms": 0.472, "formation_energy_eV_per_atom": -1.854, "structure_is_from": "the Materials Project"}, {"formula": "Fe2O3", "space_group": "R-3c", "share_of_atoms": 0.278, "formation_energy_eV_per_atom": -1.703, "structure_is_from": "the Materials Project"}, {"formula": "MoO2", "space_group": "P4_2/mnm", "share_of_atoms": 0.25, "formation_energy_eV_per_atom": -2.052, "structure_is_from": "the Materials Project"}], "energy_above_that_mixture_meV_per_atom": 19}, "measured": ["Measured: density 4.368 g/cm³ (β (MnMoO4 type, monoclinic), X-ray density).", "Measured: formation enthalpy -1.8314 eV/atom (monoclinic, 298 K).", "Measured: formation enthalpy -1060.2 kJ/mol (monoclinic, 298 K).", "Measured: formation enthalpy -1060 kJ/mol (298 K, Kubaschewski's thermochemical tables)."], "notes_on_the_results": {"notes": ["A learned potential took the relaxation's first steps, and DFT finished it. Its relaxation looked for no distortion of lower symmetry, except any that an order of spins or orbitals brings. A separate calculation of its harmonic phonons, in the same method, gave an imaginary mode. That may mean that the crystal would distort at 0 K, but in a metal or a magnet it can also be only an error of that calculation. These values are for the structure as given.", "Through its 6 O, Fe1 shares edges with 3 Fe, and corners with 6 Mo. Through its 6 O, Fe2 shares edges with 2 Fe, and corners with 6 Mo. Through its 4 O, each Mo shares corners with 6 Fe.", "Another structure of this formula, one built by analogy with a form of MnMoO₄, in space group P2/c, lies 11 meV per atom below the crystal. That structure has a formation energy of −1.854 eV per atom and 11.1 Å³ per atom, and is listed with 12 atoms in its primitive cell. On its own mesh of k-points, that structure's gap is 1.2 eV in r²SCAN+U (a full calculation may find another magnetic order, and a gap that differs by about 1 eV).", "Occupations of the d shells' natural orbitals, out of 1 for each spin, with U = 2.5 eV on Fe and 2.7 eV on Mo: Fe1, majority 1.00 × 2, 0.99, 0.98 × 2 and minority 0.96, 0.11, 0.09, 0.03 × 2; Fe2, majority 0.99 × 3, 0.98 × 2 and minority 0.97, 0.10, 0.09, 0.03 × 2; Mo1, 0.41, 0.40, 0.39 × 2, 0.38 in both spins; Mo2, 0.41 × 2, 0.39 × 2, 0.38 in both spins.", "The electrons with a U may settle in several states, and this is the lowest that a search found in this cell."]}, "run_times": {"relaxation_and_ground_state": ["The learned potential PET-OMat, first guess at the structure, which DFT may not use (24 atoms): 8 s on 4 vCPUs (Intel Xeon).", "r²SCAN+U single point, 34 runs (spin-polarised): from 7 s (24 atoms, 36 k-points, light settings) to 76 s (24 atoms, 144 k-points) on 16 vCPUs (AMD EPYC), summing to 15 min.", "r²SCAN+U single point (24 atoms, 36 k-points, light settings): 13 s on 4 vCPUs (AMD EPYC).", "r²SCAN+U search for the lowest filling of the orbitals, 2 runs (spin-polarised, light settings): 70 s (48 atoms, 6 k-points) and 7.7 min (24 atoms, 9 k-points) on 4 vCPUs (AMD EPYC).", "r²SCAN+U relaxation (24 atoms, 36 k-points, spin-polarised, 6 steps): 25 s on 16 vCPUs (AMD EPYC).", "r²SCAN+U single point with band energies, 2 runs (48 atoms, 72 k-points, spin-polarised): 55 s (bands at 28 k-points) and 89 s (bands at 55 k-points) on 16 vCPUs (AMD EPYC).", "Together these used 5.4 vCPU-hours."]}}